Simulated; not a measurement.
{"formula": "ZnSO4", "space_group": "Pnma", "property": "quasiparticle band gap", "method": {"name": "G₀W₀ from r²SCAN with the DFT code's correction for the incomplete basis and the self-energy's off-diagonal terms, without phonons or spin–orbit coupling, but for the values that name the coupling", "program": "The DFT code, with the basis correction and the off-diagonal terms from", "known_error": "In our tests on 8 compounds of Zn, G₀W₀ from r²SCAN with the basis correction and the self-energy's diagonal alone missed 4 measured band gaps by 0.3 eV on average (by 11% in the median) and by 0.6 at worst, and was too wide in 3 and too narrow in 1. It lay from 0.13 eV below to 1.20 eV above the 4 measured optical gaps, which excitons can lower, and differed from them by 18% in the median. Spin–orbit coupling was included in those tests. This record also has the off-diagonal terms, which usually narrow the gaps of Zn's oxides. With them and with spin–orbit coupling, in 3 compounds of Zn, G₀W₀ from r²SCAN missed 3 measured band gaps by 0.2 eV on average (by 9% in the median) and by 0.3 at worst, and was too wide in 2 and too narrow in 1."}, "notes": ["For the gap with spin–orbit coupling, each band edge is moved as the coupling moves it in r²SCAN.", "Excitons absorb light below this gap: by some tens of meV in a covalent semiconductor, by up to several tenths of an eV in an oxide, and by 1 to 4 eV where molecular ions or separate groups, such as NO₂⁻ or VO₄³⁻, hold them.", "Coordinates of k are in the reciprocal axes of the conventional cell."], "caution": "Some of these results are doubtful; see the notes after them.", "values": {"band_gap_eV": 7.66, "gap_type": "indirect", "valence_top_at": "zone-boundary point k = (0.5, 0, 0.5)", "conduction_bottom_at": "Γ", "least_direct_gap_eV": 7.76, "least_direct_gap_at": "Γ", "numerical_error_eV": 0.25, "quasiparticle_weight_at_valence_top": 0.81, "quasiparticle_weight_at_conduction_bottom": 0.86, "gap_between_the_same_states_in_r²SCAN_eV": 4.85, "gap_between_the_same_states_with_bare_exchange_eV": 15.8, "band_gap_with_spin_orbit_eV": 7.66, "least_direct_gap_with_spin_orbit_eV": 7.76}, "structure": {"cell": {"a": 8.615, "b": 6.678, "c": 4.763}, "sites": [["Zn", "4a", 0, 0, 0], ["S", "4c", 0.1785, 0.25, 0.4709], ["O", "4c", 0.1261, 0.25, 0.7676], ["O", "4c", 0.353, 0.25, 0.453], ["O", "8d", 0.125, 0.0663, 0.3331]], "relaxed_in": "r²SCAN", "starting_structure": "a measured one from the Crystallography Open Database"}, "ground_state": {"method": "r²SCAN", "program": "dft", "energy_above_hull_meV_per_atom": 0, "band_gap_eV": 4.84, "magnetic_order": "none"}, "notes_on_the_results": {"notes": ["In r²SCAN the valence-band top is at the zone-boundary point k = (0, 0, 0.5), where G₀W₀'s band is too near its own top to tell which is higher.", "On 24 k-points, with the screening and the empty bands cut off at 100 eV, G₀W₀'s gap is an unconverged 7.27 eV between the two states that form the edges with the basis correction, but before the bands mix. Extrapolating the mesh, from 12 and 24 points, changes that by −0.01 eV. The DFT code's own correction for the incomplete basis, taken from two further runs on that finer mesh, one without it and one with it and with the program's own choice of bands and screening cutoff, changes it by +0.48 eV. The self-energy's off-diagonal terms, which let the bands mix, are from one more run on that mesh, and change the gap by −0.08 eV. The numerical error is about ±0.25 eV, mostly from the basis. The basis's share of that error isn't measured for this crystal, but is taken as 40% of the correction, and at least 0.25 eV. That of the mixing isn't estimated, and is left out.", "Leaving out phonons usually makes so wide a gap wider than the real one, but G₀W₀ itself can fall short here, and the two errors then partly cancel: against measured gaps with the phonons' narrowing removed, G₀W₀ from r²SCAN (with an extrapolated basis) was 0.3 eV too narrow in MgO and 0.9 in LiF.", "Where r²SCAN mixes Zn's filled 3d levels into the valence top, the off-diagonal terms can undo part of that and raise the top, though no second code has checked by how much.", "The weights Z, the gaps between the same states and any remark on the bands' order are for the states before they mix.", "The compact d levels of Zn converge very slowly with the basis in GW, so where they form a band edge, the gap rests on the DFT code's correction for that basis, and may be off by a few tenths of an eV. Its accuracy isn't established for Zn, where the error may be larger.", "Spin–orbit coupling changes r²SCAN's gap by under 0.02 eV.", "The quasiparticle equation is linearised, but for the off-diagonal terms' effect, which is the difference between its roots with and without them. The weights Z are from the runs without the basis correction.", "The DFT code gives the quasiparticle levels and their correction for the basis, and our own scripts extrapolate them in k-points and interpolate them onto a denser mesh of k-points."]}, "run_times": {"this_property": ["G₀W₀@r²SCAN quasiparticle energies with their ground state (24 atoms, 12 k-points, 706 bands, 100 eV screening cutoff): 56 s on 4 vCPUs (Intel Xeon).", "G₀W₀@r²SCAN quasiparticle energies with their ground state (24 atoms, 24 k-points, 706 bands, 100 eV screening cutoff): 43 s on 16 vCPUs (Intel Xeon).", "r²SCAN single point with band energies, 2 runs (24 atoms, 36 k-points): 14 s (bands at 1 k-point) and 17 s (bands at 10 k-points) on 4 vCPUs (Intel Xeon).", "G₀W₀@r²SCAN quasiparticle energies without the basis correction, with their ground state (24 atoms, 24 k-points, 706 bands, 100 eV screening cutoff): 3.0 min on 4 vCPUs (Intel Xeon).", "G₀W₀@r²SCAN quasiparticle energies with the basis correction, with their ground state (24 atoms, 24 k-points, 451 bands, 101 eV screening cutoff): 2.6 min on 4 vCPUs (Intel Xeon).", "G₀W₀@r²SCAN quasiparticle energies with the basis correction and off-diagonal terms, with their ground state (24 atoms, 24 k-points, 451 bands, 101 eV screening cutoff): 1.9 min on 4 vCPUs (Intel Xeon).", "r²SCAN+SOC single point with band energies (24 atoms, 36 k-points, with a search for the band edges over many further k-points): 24 s on 16 vCPUs (Intel Xeon).", "Together these used 53 vCPU-minutes."]}}